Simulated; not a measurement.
{"formula": "K6SrCl8", "space_group": "Fm-3m", "property": "spin–orbit splittings at the band edges", "method": {"name": "r²SCAN with spin–orbit coupling", "program": "dft", "known_error": "In our tests on 11 semiconductors with no atom heavier than tellurium, r²SCAN's split-off energies were typically 5% under the measured ones (in Carrier and Wei, arXiv:cond-mat/0403409), while its gaps are usually too narrow, and its spin splittings have had only one test against measurement (Sakano et al., arXiv:1205.3005)."}, "notes": ["The bands, and so the gap, were made self-consistent with spin–orbit coupling, with no atom moved.", "The crystal has an inversion, which with time reversal keeps every level twofold, so no band's spins are split.", "The remaining notes are on the crystal's structure and ground state.", "The gap of a halide in r²SCAN+rVV10 is typically 25 to 35% too narrow, by our tests."], "structure": {"cell": {"a": 12.483}, "sites": [["K", "24d", 0, 0.25, 0.25], ["Sr", "4a", 0, 0, 0], ["Cl", "8c", 0.25, 0.25, 0.25], ["Cl", "24e", 0.2302, 0, 0]], "relaxed_in": "r²SCAN+rVV10", "starting_structure": "a calculated one from the Alexandria database"}, "values": {"r²SCAN_gap_without_the_coupling_eV": 6.05, "r²SCAN_gap_with_the_coupling_eV": 6.01, "valence_top_at": "Γ", "conduction_bottom_at": "Γ", "valence_spin_splitting_meV": 0, "valence_spin_splitting_coefficient_α_eV_Å": 0, "conduction_spin_splitting_meV": 0, "conduction_spin_splitting_coefficient_α_eV_Å": 0}, "ground_state": {"method": "r²SCAN+rVV10", "program": "dft", "energy_above_hull_meV_per_atom": 23, "magnetic_order": "none"}, "notes_on_the_results": {"notes": ["Without the coupling, the valence edge at Γ is a threefold level. With it, the second pair of levels there lies under 1 meV lower than the first, and the third 124 meV lower. The closest fit to one threefold level has a split-off energy of 124 meV. That doesn't count as a value, since without the coupling another level lies only 215 meV beyond it, and may be among those pairs.", "Without the coupling, the conduction edge isn't a threefold level that lies clear of the other bands, so it gets no split-off energy."]}, "run_times": {"this_property": ["r²SCAN single point, 2 runs (15 atoms): 4 s (3×3×3 k-mesh) and 6 s (5×5×5 k-mesh) on 4 vCPUs (AMD EPYC).", "r²SCAN single point with band energies, 2 runs (15 atoms, 3×3×3 k-mesh): 4 s (bands at 2 k-points) and 8 s (bands at 22 k-points) on 4 vCPUs (AMD EPYC).", "r²SCAN+SOC single point with band energies (15 atoms, 3×3×3 k-mesh, with a search for the band edges over many further k-points): 17 s on 16 vCPUs (Intel Xeon).", "Together these used 6.0 vCPU-minutes."]}}